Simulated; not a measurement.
{"formula": "Na2TlPaTe4", "space_group": "P2/m", "property": "electric field gradients and quadrupole couplings", "method": {"name": "r²SCAN+rVV10", "program": "dft", "known_error": "In our tests on 74 crystals, 83 quadrupole couplings of various elements lay typically 10% from the measured ones, and within 25% four times in five, though small ones can be far off."}, "notes": ["The gradients are for atoms at rest. Vzz is the tensor's principal value of largest size. A coupling is the size of eQVzz/h, for the isotope's tabulated quadrupole moment Q (Stone, IAEA, INDC(NDS)-0833, 2021). A site's number counts its element's sites in the structure's order.", "Spin–orbit coupling is left out, which can move the gradients at and beside Tl, Pa and Te. In our tests it moved some heavy elements' by next to nothing, and Bi's in Bi₂Se₃ by over half.", "We haven't compared a gradient at Tl with measurement, so the known error doesn't cover it.", "The remaining notes are on the crystal's structure and ground state.", "Few compounds of Pa have been made, so a missing competing phase is likelier than usual.", "The ground state's two gaps alone don't show whether spin–orbit coupling has inverted the bands.", "With spin–orbit coupling a gap in r²SCAN+rVV10 is usually too narrow, unless the bands are inverted, so it needn't be nearer the real one than the gap without."], "caution": "Some of these results are doubtful; see the notes after them.", "values": {"sites": {"Na1": {"Vzz_1e21_V_per_m2": -0.181, "asymmetry": 0.17, "Vzz_axis": "at 50° to its shortest bond (to Te)", "isotope": "23Na", "quadrupole_coupling_size_MHz": 0.454, "highest_NQR_line_MHz": 0.228}, "Na2": {"Vzz_1e21_V_per_m2": 0.158, "asymmetry": 0.27, "Vzz_axis": "along c", "isotope": "23Na", "quadrupole_coupling_size_MHz": 0.397, "highest_NQR_line_MHz": 0.201}, "Tl": {"Vzz_1e21_V_per_m2": 2.52, "asymmetry": 0.9}, "Pa": {"Vzz_1e21_V_per_m2": null}, "Te1": {"Vzz_1e21_V_per_m2": -7.57, "asymmetry": 0.72}, "Te2": {"Vzz_1e21_V_per_m2": -5.13, "asymmetry": 0.27}}}, "structure": {"cell": {"a": 7.548, "b": 4.518, "c": 8.213, "beta": 108.95}, "sites": [["Na", "1a", 0, 0, 0], ["Na", "1f", 0, 0.5, 0.5], ["Tl", "1e", 0.5, 0.5, 0], ["Pa", "1g", 0.5, 0, 0.5], ["Te", "2m", 0.2623, 0, 0.7195], ["Te", "2n", 0.2665, 0.5, 0.276]], "relaxed_in": "r²SCAN+rVV10", "starting_structure": "a calculated one from the Alexandria database"}, "ground_state": {"method": "r²SCAN+rVV10", "program": "dft", "energy_above_hull_meV_per_atom": 33, "magnetic_order": "none"}, "notes_on_the_results": {"notes": ["In 10²¹ V/m², Vzz comes out as −28.4 (asymmetry 0.44) at Pa. That isn't given as a value, since the f shell may be partly filled, and this calculation can't be relied on for which of its orbitals are filled.", "Where the asymmetry is near 1, Vzz's sign and axis say little.", "The remaining notes are on the crystal's structure and ground state.", "In r²SCAN+rVV10, a gap as narrow as this crystal's is often half the real one, or less."]}, "run_times": {"this_property": ["r²SCAN+rVV10 single point with electric field gradients (8 atoms, 140 k-points): 45 s on 4 vCPUs (Intel Xeon)."]}}